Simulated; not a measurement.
{"formula": "Cs2GdYO4", "space_group": "P-3m1", "property": "Mössbauer parameters", "of": {"nucleus": "155Gd"}, "method": {"name": "r²SCAN", "program": "dft", "known_error": "In our tests its isomer shifts missed 17 measured ones by 0.02 mm/s on average, of a range of 0.7."}, "notes": ["The parameters are for atoms at rest. Velocities are for the γ ray of 86.5 keV. The coupling is eQVzz, for the ground level's tabulated quadrupole moment Q of +1270 mb (Stone, IAEA, INDC(NDS)-0833, 2021).", "The isomer shift is against a source in SmPd₃, from the density at the nucleus by a straight line that is fitted to the measured shifts of 17 sites. Thirteen of those sites are in closely related silicides, and none is in an oxide. In our tests on three metals, Vzz was 0.4 to 1.6 times the measured one.", "Spin–orbit coupling is left out, which can move the gradients at and beside Gd. In our tests it moved some heavy elements' by next to nothing, and Bi's in Bi₂Se₃ by over half.", "The gradients are those of the magnetic state, whose order, uneven filling of the orbitals or slight distortion can give a site a gradient or an asymmetry that the structure's symmetry forbids.", "The remaining notes are on the crystal's structure and ground state.", "The gap in r²SCAN is typically 20 to 30% too narrow, by our tests.", "r²SCAN can choose the wrong magnetic order, or give one to a crystal that really has none."], "structure": {"cell": {"a": 3.561, "c": 13.677}, "sites": [["Cs", "2d", "1/3", "2/3", 0.2511], ["Gd", "1a", 0, 0, 0], ["Y", "1b", 0, 0, 0.5], ["O", "2d", "1/3", "2/3", 0.5815], ["O", "2d", "1/3", "2/3", 0.9158]], "relaxed_in": "r²SCAN", "starting_structure": "a calculated one from the Open Quantum Materials Database"}, "values": {"sites": {"Gd": {"isomer_shift_mm_per_s": 0.51, "quadrupole_coupling_mm_per_s": 8.76, "Vzz_1e21_V_per_m2": 19.9, "asymmetry": 0.0, "Vzz_axis": "along c"}}}, "ground_state": {"method": "r²SCAN", "program": "dft", "energy_above_hull_meV_per_atom": 2, "magnetic_order": "antiferromagnetic"}, "notes_on_the_results": {"notes": ["No hyperfine field is given, since in our tests at Eu and Gd its contact part was 3 to 8 times the whole measured field."]}, "run_times": {"this_property": ["r²SCAN single point with electric field gradients (16 atoms, 144 k-points, spin-polarised): 34 s on 16 vCPUs (Intel Xeon)."]}}